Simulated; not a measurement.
{"formula": "Rb2CoBr2F2", "space_group": "C2/m", "property": "electric field gradients and quadrupole couplings", "method": {"name": "r²SCAN+U+rVV10 (U = 2.3 eV on Co)", "program": "dft", "known_error": "In our tests on 74 crystals, none a known magnet or with a U, 83 quadrupole couplings lay typically 10% from the measured ones, but small ones can be far off, and in four salts with nearly degenerate d orbitals Fe's Mössbauer splittings were mostly 1.6 to 3 times too large."}, "notes": ["The gradients are for atoms at rest. Vzz is the tensor's principal value of largest size. A coupling is the size of eQVzz/h, for the isotope's tabulated quadrupole moment Q (Stone, IAEA, INDC(NDS)-0833, 2021).", "The gradients are those of the magnetic state, whose order, uneven filling of the orbitals or slight distortion can give a site a gradient or an asymmetry that the structure's symmetry forbids. Where it makes a site's atoms differ, the largest is given. An NQR line leaves out the hyperfine field of that order, which would split it.", "The remaining notes are on the crystal's structure and ground state.", "In our tests on five chlorides and bromides, the gap in r²SCAN with a U was up to 1.5 eV too narrow. We have tested no fluoride, whose gap may be several eV too narrow.", "r²SCAN+U+rVV10 can choose the wrong magnetic order, or give one to a crystal that really has none."], "caution": "Some of these results are doubtful; see the notes after them.", "values": {"sites": {"Rb": {"Vzz_1e21_V_per_m2": -0.63, "asymmetry": 0.9, "isotope": "87Rb", "quadrupole_coupling_size_MHz": 2.03, "highest_NQR_line_MHz": 1.14}, "Co": {"Vzz_1e21_V_per_m2": 10.0, "asymmetry": 0.26, "isotope": "59Co", "quadrupole_coupling_size_MHz": 102, "highest_NQR_line_MHz": 21.7}, "Br": {"Vzz_1e21_V_per_m2": -10.2, "asymmetry": 0.57, "Vzz_axis": "at 89° to its shortest bond (to Co)", "isotope": "79Br", "quadrupole_coupling_size_MHz": 75.9, "highest_NQR_line_MHz": 40.0}, "F": {"Vzz_1e21_V_per_m2": 7.16, "asymmetry": 0.4}}}, "structure": {"cell": {"a": 12.915, "b": 4.047, "c": 7.546, "beta": 120.99}, "sites": [["Rb", "4i", 0.1835, 0, 0.7218], ["Co", "2a", 0, 0, 0], ["Br", "4i", 0.4552, 0, 0.7259], ["F", "4i", 0.165, 0, 0.069]], "relaxed_in": "r²SCAN+U+rVV10 (U = 2.3 eV on Co)", "starting_structure": "a calculated one from the Alexandria database"}, "ground_state": {"method": "r²SCAN+U+rVV10", "program": "dft", "energy_above_hull_meV_per_atom": 52, "magnetic_order": "ferromagnetic", "kind_of_order_is_decided_in_this_method": false}, "notes_on_the_results": {"notes": ["By Löwdin's projections, Br's p orbital along the axis of Vzz holds 1.94 electrons, and the two across it 1.87 each on average. These counts move charge from anions to cations, so they compare only between sites with like neighbours, and to about 0.03 electron. In our tests an imbalance of under 0.2 electron followed the gradient poorly.", "Where the asymmetry is near 1, Vzz's sign and axis say little.", "The remaining notes are on the crystal's structure and ground state.", "The magnetic order is undecided, since the lowest states are too close to rank with confidence.", "The electrons with a U may settle in several states, and this is the lowest that a search found in this cell."]}, "run_times": {"this_property": ["r²SCAN+U+rVV10 single point with electric field gradients (7 atoms, 240 k-points, spin-polarised): 24 s on 16 vCPUs (Intel Xeon).", "r²SCAN+U+rVV10 single point (7 atoms, 240 k-points, spin-polarised): 22 s on 16 vCPUs (Intel Xeon).", "Together these used 12 vCPU-minutes."]}}